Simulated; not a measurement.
{"formula": "Sc2MnCuGa4", "space_group": "Amm2", "property": "relaxed structure and formation energy", "method": {"name": "r²SCAN", "program": "dft", "known_error": "On magnetic metals in our tests, it missed measured formation enthalpies by 0.08 eV per atom and volumes by 2% on average. Its competing phases and elements may have used any of our builds. Put on one zero, their energies agreed within 0.13 meV per atom in nine of ten, but about one magnetic run in fifty ended in another state."}, "notes": ["A learned potential took the relaxation's first steps, and DFT finished it. No distortion of lower symmetry was looked for, except any that an order of spins or orbitals brings, so the crystal may be unstable against one.", "The hull is built from a list of measured and predicted phases of these elements, in the same method. Most of those were relaxed by a learned potential and then loosely by DFT, which in a few left the potential's cell as it was.", "In our tests the cohesive energies of 22 transition metals missed by 0.4 eV per atom on average, and a compound carries its elements' errors in proportion.", "The states at the Fermi level are averaged over about 0.1 eV.", "A label such as Sc1 counts that element's sites, in the structure's order.", "Our list of phases has no other structure of this formula, so none was compared.", "r²SCAN can give a metal moments that are too large, or that the real one lacks, and can choose the wrong order."], "structure": {"cell": {"a": 6.338, "b": 4.159, "c": 9.937}, "sites": [["Sc", "2a", 0, 0, 0], ["Sc", "2b", 0.5, 0, 0.1565], ["Mn", "2a", 0, 0, 0.2833], ["Cu", "2b", 0.5, 0, 0.87], ["Ga", "4c", 0.2037, 0, 0.7022], ["Ga", "4c", 0.3035, 0, 0.4476]], "relaxed_in": "r²SCAN", "before_relaxation": {"source": "a calculated one from the Open Quantum Materials Database", "space_group": "Amm2", "cell": {"a": 6.47, "b": 4.114, "c": 9.83}, "sites": [["Sc", "2a", 0, 0, 0], ["Sc", "2b", 0.5, 0, 0.1531], ["Mn", "2a", 0, 0, 0.281], ["Cu", "2b", 0.5, 0, 0.8678], ["Ga", "4c", 0.2028, 0, 0.7047], ["Ga", "4c", 0.3014, 0, 0.4419]]}}, "values": {"formation_energy_eV_per_atom": -0.483, "energy_above_hull_meV_per_atom": 47, "cohesive_energy_eV_per_atom": 3.8, "band_gap_eV": 0.0, "states_at_fermi_level_per_eV_per_atom": 0.56, "unenhanced_sommerfeld_coefficient_mJ_per_K2_per_mol_of_atoms": 1.33, "density_g_per_cm3": 6.18, "volume_Å3_per_atom": 16.37, "magnetic_order": "antiferromagnetic", "kind_of_order_is_decided_in_this_method": true, "net_moment_μB_per_formula_unit": 0.0, "dimensions_of_bonding": 3, "is_polar": true, "nearest_neighbours_Å": {"Ga–Ga": 2.49, "Cu–Ga": 2.51, "Mn–Ga": 2.52, "Sc–Mn": 2.81, "Sc–Ga": 2.84}, "neighbours": {"Sc1": "3 Mn (1 at 2.81 and 2 at 2.99 Å), 10 Ga (4 at 2.88, 4 at 3.17 and 2 at 3.23 Å), 2 Cu at 3.42 Å and 2 Sc at 3.53 Å", "Sc2": "10 Ga (4 at 2.84, 2 at 3.15 and 4 at 3.19 Å), 3 Cu (1 at 2.85 and 2 at 2.97 Å), 2 Mn at 3.41 Å and 2 Sc at 3.53 Å", "Mn": "6 Ga (2 at 2.52 and 4 at 2.58 Å) and 3 Sc (1 at 2.81 and 2 at 2.99 Å)", "Cu": "6 Ga (2 at 2.51 and 4 at 2.54 Å) and 3 Sc (1 at 2.85 and 2 at 2.97 Å)", "Ga1": "1 Cu at 2.51 Å, 2 Mn at 2.58 Å, 2 Ga at 2.58 and 2.61 Å and 5 Sc (2 at 2.84, 2 at 3.17 and 1 at 3.23 Å)", "Ga2": "2 Ga at 2.49 and 2.61 Å, 1 Mn at 2.52 Å, 2 Cu at 2.54 Å and 5 Sc (2 at 2.88, 1 at 3.15 and 2 at 3.19 Å)"}, "shortest_distances_of_other_pairs_Å": {"Mn–Cu": 3.89}, "lowest_mixture_of_other_formulas": [{"formula": "Sc2CuGa3", "space_group": "P3m1", "share_of_atoms": 0.75, "formation_energy_eV_per_atom": -0.629, "structure_is_by_analogy": true}, {"formula": "MnGa", "space_group": "P4/mmm", "share_of_atoms": 0.25, "formation_energy_eV_per_atom": -0.236, "structure_is_from": "the Materials Project"}], "energy_above_that_mixture_meV_per_atom": 47}, "notes_on_the_results": {"notes": ["The formation energy is relative to hcp Sc (ferromagnetic in r²SCAN, unlike the real metal; the moments lower that metal by about 40 meV per Sc atom), antiferromagnetic δ-Mn (lower in r²SCAN than its usual form), fcc Cu and α-Ga."]}, "run_times": {"relaxation_and_ground_state": ["The learned potential PET-OMat, first guess at the structure, which DFT may not use (8 atoms): 8 s on 4 vCPUs (Intel Xeon).", "r²SCAN single point, 5 runs (8 atoms, spin-polarised): from 9 s (72 k-points) to 36 s (300 k-points, light settings) on 4 vCPUs (AMD EPYC), summing to 97 s.", "r²SCAN single point, 8 runs (spin-polarised): from 14 s (16 atoms, 150 k-points, light settings) to 47 s (16 atoms, 384 k-points) on 16 vCPUs (AMD EPYC), summing to 2.9 min.", "r²SCAN relaxation, 4 runs (spin-polarised): from 28 s (8 atoms, 750 k-points, 4 steps) to 63 s (16 atoms, 384 k-points, 4 steps) on 16 vCPUs, summing to 2.7 min.", "r²SCAN single point with band energies (16 atoms, 384 k-points, bands at 198 k-points, spin-polarised): 90 s on 16 vCPUs (AMD EPYC).", "Together these used 2.0 vCPU-hours."]}}